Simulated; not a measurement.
{"formula": "Sc4Bi3", "space_group": "I-43d", "property": "magnetic ground state among collinear orders", "method": {"name": "r²SCAN+rVV10", "program": "dft", "known_error": "On metals with no moment on V to Ni or in an f shell in our tests, it told rightly whether a magnet has a net moment or is an antiferromagnet in 4 of 7, gave moments to 7 of 18 that have no magnetic order, and made weak magnets' moments several times too large."}, "notes": ["The moments are spins alone, and a site's is that within a sphere whose radius is about 0.4 of its atom's shortest bond.", "The values with spin–orbit coupling rest on a further run, with no atom moved and the spins started along c. All the others leave it out.", "The polarisation is averaged over about 0.1 eV.", "r²SCAN+rVV10 can give a metal moments that are too large, or that the real one lacks, and can choose the wrong order."], "caution": "Some of these results are doubtful; see the notes after them.", "structure": {"cell": {"a": 8.872}, "sites": [["Sc", "16c", 0.0793, 0.0793, 0.0793], ["Bi", "12a", 0.375, 0, 0.25]], "relaxed_in": "r²SCAN+rVV10", "starting_structure": "a calculated one, made by putting other elements into a structure from the Materials Project or the Crystallography Open Database and relaxing it with the learned potential PET-OMat"}, "values": {"magnetic_order": "ferromagnetic", "kind_of_order_is_decided_in_this_method": true, "net_moment_μB_per_formula_unit": 3.0, "magnetisation_T": 0.2, "site_moments_μB": {"Sc": 0.52, "Bi": -0.06}, "spin_polarisation_at_fermi_level_percent": 98, "whole_band_gap_of_the_insulating_spin_eV": 0.52, "with_spin_orbit": {"sizes_of_spin_moments_μB": {"Sc": 0.53}, "net_spin_moment_μB_per_formula_unit": 3.07}, "without_it_on_the_same_k_points": {"sizes_of_spin_moments_μB": {"Sc": 0.52}, "net_spin_moment_μB_per_formula_unit": 3.0}, "list_of_orders": [{"order": "parallel spins", "energy_meV_per_magnetic_atom": 0}, {"order": "spins opposed in 1/3 of the Sc–Sc pairs at 3.34 Å and half at 3.84 Å (0.2 μB on Sc)", "energy_meV_per_magnetic_atom": 53}, {"order": "spins opposed in none of the Sc–Sc pairs at 3.34 Å and all at 3.84 Å (0.3 μB on Sc)", "energy_meV_per_magnetic_atom": 56}, {"order": "no moments", "energy_meV_per_magnetic_atom": 64}]}, "ground_state": {"method": "r²SCAN+rVV10", "program": "dft", "energy_above_hull_meV_per_atom": 14}, "notes_on_the_results": {"notes": ["By their coarse meshes of k-points, the list's energies can be several meV off.", "This is the lowest state found from eight collinear starts. The list's distances and energies, per Sc, are from rougher runs with fewer k-points, on the structure relaxed from parallel spins. With the two compared states relaxed and with the full k-points, the best other state lies 47 meV per Sc higher. The list leaves out further states, from +64 up.", "It is a half-metal, with its gap in the minority spin."]}}